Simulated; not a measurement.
{"formula": "Y4RuRh", "space_group": "C2/c", "property": "electric field gradients and quadrupole couplings", "method": {"name": "r²SCAN", "program": "our DFT code", "known_error": "In our tests on 74 crystals, 83 quadrupole couplings of various elements lay typically 10% from the measured ones, and within 25% four times in five, though small ones can be far off."}, "notes": ["The gradients are for atoms at rest. Vzz is the tensor's principal value of largest size. A coupling is the size of eQVzz/h, for the isotope's tabulated quadrupole moment Q (Stone, IAEA, INDC(NDS)-0833, 2021). A site's number counts its element's sites in the structure's order."], "caution": "Some of these results are doubtful; see the notes after them.", "values": {"sites": {"Y1": {"Vzz_1e21_V_per_m2": 3.48, "asymmetry": 0.48}, "Y2": {"Vzz_1e21_V_per_m2": -5.66, "asymmetry": 0.85}, "Ru": {"Vzz_1e21_V_per_m2": -12.9, "asymmetry": 0.18, "Vzz_axis": "at 63° to its shortest bond (to Y)", "isotope": "101Ru", "quadrupole_coupling_size_MHz": 144, "highest_NQR_line_MHz": 42.9}, "Rh": {"Vzz_1e21_V_per_m2": 7.37, "asymmetry": 0.59}}}, "structure": {"cell": {"a": 8.952, "b": 13.023, "c": 6.343, "beta": 125.17}, "sites": [["Y", "8f", 0.1329, 0.1756, 0.1035], ["Y", "8f", 0.1972, 0.4358, 0.2636], ["Ru", "4e", 0, 0.9999, 0.25], ["Rh", "4e", 0, 0.6359, 0.25]], "relaxed_in": "r²SCAN", "starting_structure": "a calculated one from the Alexandria database"}, "ground_state": {"method": "r²SCAN", "program": "our DFT code", "energy_above_hull_meV_per_atom": 19, "magnetic_order": "none"}, "repeats": [{"of": "a calculation of field gradients", "report": ["Electric field gradients at Ru, by VASP in r²SCAN, for the crystal at rest. Vzz is the tensor's principal value of largest size, in 10²¹ V/m², and η its asymmetry. C_Q is the size of eQVzz/h, for ¹⁰¹Ru, which has spin 5/2 and Q = +460 mb. Every atom is held where it was in our DFT code's calculation of the field gradients.", "Ru: Vzz = −13.7 at 63° to its shortest bond (to Y) and η = 0.18, so ¹⁰¹Ru has C_Q = 152 MHz and its highest NQR line at 45.3 MHz.", "Vzz at other sites: Y1 +3.41, Y2 −5.26 (with η = 0.87, so of unsure sign), Rh +7.24.", "In our tests in r²SCAN, gradients of over 10²¹ V/m² differed between the two codes by 2.5% in the median, and by 14% or more at one site in ten.", "The number of sites follows from the structure, which the repeat holds, so it isn't checked."]}], "notes_on_the_results": {"notes": ["By Löwdin's projections, Ru's d orbitals hold 7.61 electrons, and dxy + dx²−y² − (dxz + dyz)/2 − dz² is +0.10, with z along the axis of Vzz. These counts move charge from anions to cations, so they compare only between sites with like neighbours, and to about 0.03 electron. A positive imbalance makes Vzz more positive, but uneven p orbitals, which aren't counted, often outweigh it.", "At Y1, Y2 and Rh, a coarser mesh of k-points may change the gradient by up to a quarter, or by 0.04 × 10²¹ V/m² where it is small.", "Where the asymmetry is near 1, Vzz's sign and axis say little."]}, "run_times": {"this_property": ["Our DFT code, r²SCAN single point with electric field gradients, 2 runs (12 atoms): 17 s (320 k-points) and 26 s (640 k-points) on 16 vCPUs (AMD EPYC).", "Our DFT code, r²SCAN single point (12 atoms, 320 k-points): 20 s on 16 vCPUs (AMD EPYC).", "Together these used 17 vCPU-minutes."]}}